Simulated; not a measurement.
{"formula": "CdGaAlTe4", "space_group": "I-4", "property": "refractive index and optical absorption", "method": {"name": "r²SCAN with spin–orbit coupling, by independent particles, with the shift that would give HSE06's gap without the coupling, and without excitons, local fields or phonons", "program": "dft", "known_error": "In our tests it missed 15 measured gaps of compounds of Tl, Pb or Bi by 0.4 eV on average, mostly too low, and eight refractive indices were 4% too high."}, "notes": ["Each transition is smeared by 0.1 eV, which limits how well an onset is placed.", "The onsets share the error of HSE06's gap. In our tests on 150 semiconductors to which it gave 1 to 4 eV, HSE06 missed the measured gap by 0.3 eV on average, and was up to about 1 eV too narrow in ionic ones.", "The remaining notes are on the crystal's structure and ground state.", "The gap in r²SCAN+rVV10 is typically 20 to 30% too narrow, by our tests.", "With spin–orbit coupling a gap in r²SCAN+rVV10 is usually too narrow, so it needn't be nearer the real one than the gap without."], "caution": "Some of these results are doubtful; see the notes after them.", "values": {"refractive_index_at_long_wavelengths": 2.82, "electronic_permittivity": 7.93, "refractive_index_at_589_nm": 3.24, "refractive_index_at_589_nm_by_polarisation": {"across c": 3.22, "along c": 3.29}, "birefringence_at_long_wavelengths": 0.009, "birefringence_at_589_nm": 0.066, "abbe_number": null, "onset_of_direct_absorption_at_1_per_μm_eV": 1.99, "onset_above_band_gap_eV": 0.27, "onset_of_direct_absorption_at_10_per_μm_eV": 2.64, "direct_absorption_at_589_nm_per_μm": 2.1, "efficiency_of_an_ideal_solar_cell_0.5_μm_thick_by_direct_absorption_percent": 19.8}, "structure": {"cell": {"a": 6.183, "c": 11.738}, "sites": [["Cd", "2a", 0, 0, 0], ["Ga", "2b", 0, 0, 0.5], ["Al", "2c", 0, 0.5, 0.25], ["Te", "8g", 0.2246, 0.2471, 0.6387]], "relaxed_in": "r²SCAN+rVV10", "starting_structure": "a calculated one, made by putting other elements into a structure from the Materials Project or the Crystallography Open Database and relaxing it with the learned potential PET-OMat"}, "ground_state": {"method": "r²SCAN+rVV10", "program": "dft", "energy_above_hull_meV_per_atom": 0, "magnetic_order": "none"}, "notes_on_the_results": {"notes": ["Every transition is moved up by 0.36 eV, which without the coupling would make the least direct gap 2.12 eV, as in HSE06. The coupling narrows r²SCAN's least direct gap by 0.27 eV, to 1.49 eV, which the shift makes 1.85 eV. It narrows r²SCAN's band gap by 0.27 eV, and the same change turns the 1.99 eV in HSE06 into 1.72 eV.", "Some polarisation reaches 1 per μm at 1.96 eV, and at 2.06 eV all of them do, a spread of 0.11 eV. By axis, it is first reached at 1.96 eV across c and 2.06 eV along c.", "Up to 9 eV, the mean ε₂, smoothed by 0.1 eV, has a peak of 13 at 4.9 eV.", "Light of 589 nm lies above the direct gap, so the index there is the real part of a complex one, which we haven't tested and which can change fast with the wavelength. The mean index rises by 0.4128 from 656 to 486 nm, for an Abbe number of 5.4, which doesn't count, since the crystal absorbs at or near those wavelengths.", "Sunlight (AM1.5G) offers 21.9 mA/cm² above the band gap of 1.72 eV, of which a film 500 nm thick on a mirror, with no reflection at its front, absorbs 15.2 by direct transitions. With only the radiative loss of a perfect absorber with that gap, a film's efficiency would be 19.8%.", "Without the coupling, by the same functional and shift, absorption would reach 1 per μm at 2.20 eV, which is 0.21 eV above its band gap of 1.99 eV; the spread between polarisations would be 0.15 eV; the index at 589 nm would be 3.21; a film's efficiency would be 16.6%."]}, "run_times": {"this_property": ["r²SCAN single point, 2 runs (7 atoms): 14 s (4×4×4 k-mesh) and 23 s (200 k-points) on 4 vCPUs (Intel Xeon).", "r²SCAN single point with band energies, 2 runs (7 atoms, 4×4×4 k-mesh): 22 s (bands at 12 k-points) and 36 s (bands at 62 k-points) on 4 vCPUs (Intel Xeon).", "HSE06 single point with band energies (7 atoms, 4×4×4 k-mesh, bands at 2 k-points): 66 s on 16 vCPUs (Intel Xeon).", "r²SCAN+SOC single point with band energies (7 atoms, 4×4×4 k-mesh, with a search for the band edges over many further k-points): 11 s on 16 vCPUs (Intel Xeon).", "r²SCAN+SOC single point with independent-particle optics (7 atoms, 4×4×4 k-mesh, 16×16×16 k-mesh for the optics, 180 bands): 7.3 min on 16 vCPUs (Intel Xeon).", "r²SCAN single point with independent-particle optics (7 atoms, 4×4×4 k-mesh, 16×16×16 k-mesh for the optics, 90 bands): 2.2 min on 16 vCPUs (Intel Xeon).", "r²SCAN single point with independent-particle optics (7 atoms, 75 k-points, 90 bands, k·p interpolation between the k-points): 42 s on 4 vCPUs (Intel Xeon).", "Together these used 3.0 vCPU-hours."]}}